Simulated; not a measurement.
{"material": "amorphous Y₀.₆Al₀.₄O₁.₅ on monolayer MoS₂", "family": "amorphous insulators on monolayer channels", "design": {"channel": "MoS2", "host": "Y", "guest": "Al", "share": 0.4, "nitrogen": 0}, "what": "one periodic stack of amorphous Y₀.₆Al₀.₄O₁.₅ and monolayer MoS₂, with two interfaces", "formula": "Al19Mo12Y29H8O76S24", "method": "A stack is periodic, with one perfect trigonal prismatic sheet of 12 formula units between the two faces of a film of the insulator. The film was melted and quenched alone by the learned potential PET-MAD, with every mass set to 25 u, and four hydrogens on each face, which extra anions balance (two H₂O in an oxide). Restraints kept it within 21 Å, the anions apart, and each hydrogen on an anion near its face. That potential, with D3's dispersion, laid the sheet on the film and set the stack's height. Then r²SCAN+rVV10 relaxed its atoms for up to about eight steps at Γ, and r²SCAN at one other k-point lined up the sheet and the film's middle by the potentials at their atoms. The insulator's edges are medians over 6 cells of the glass alone, which PET-MAD quenched and r²SCAN relaxed. They are from PBE0 with 1/ε∞ of exact exchange, in one snapshot of PET-MAD's zero-point and 300 K vibrations. The sheet is cut from the 2H crystal, as r²SCAN+rVV10 relaxes that. Its edges are the free sheet's in HSE06, each moved as spin–orbit coupling moves r²SCAN's. The code is our DFT code, but for the crystal, the spin–orbit shifts and the glass's ε∞, which are VASP's.", "check_against_measurements": {"summary": "This method failed its check, against 20 barriers for holes by photoemission on MoS₂ and WS₂ of one or more layers. A change of insulator was 1.31 eV off (root mean square), where 0.5 was allowed and predicting no change gives 1.28. The values were 1.0 eV off, and the worst, one each of TiO₂ and ZnO, 2.5 eV. Three changes of channel on silica were 0.95 eV off, against 0.57. Six conduction edges by internal photoemission were from 0.4 eV too low to 1.4 eV too high. These figures are from before hydrogen was tethered to the anions in the melt. The channel's gap, which the barrier for electrons subtracts, is unchecked, as are the density, the permittivity and the bonds.", "properties": {}}, "caveats": ["The barriers rest on the dipoles of the film's faces, which the potential and the assumed amount of hydrogen set, and the standard errors leave that out. The potential feels no long-range field, and nothing keeps a film unpolarised. So a stack's barriers are for the film's middle, between faces whose own can differ by 2 eV. An insulator that is grown on a sheet may meet it quite differently, and its screening of the sheet's gap isn't included.", "A stack has a gap if r²SCAN gives it over 0.3 eV at its one k-point. The others are averaged in, and the mean is unsound if they are the majority.", "By our own rule, a cell is partly crystallised if its cations' strongest Bragg peak is over half a perfect crystal's. Glassy ones have 0.15 to 0.4 of it, and some lie between.", "The hybrid's gaps of these glasses can miss those of real films by about 2 eV either way. Silica's is 9.9 eV against a measured 8.9 (Afanas'ev and Stesmans, 2000).", "The quick quench leaves defects in some films, such as molecules of water, or silicon with under four anions."], "this_stack": {"electron_barrier_ev": 3.361, "hole_barrier_ev": 0.756, "r2scan_gap_at_one_k_point_ev": 1.163}, "mean_of_all_stacks": {"electron_barrier_ev": 3.215, "hole_barrier_ev": 0.903, "percent_with_a_gap": 100.0}, "partly_crystallised": false, "strongest_bragg_peak_of_the_cations": 0.264, "closest_pair_across_without_hydrogen": {"atoms": "S–O", "angstrom": 2.73}, "hydrogens_on_no_anion": 0, "oxygens_with_two_or_more_hydrogens": 0, "quench_ps": 14.1, "structure_from_learned_potential": {"lattice_angstrom": [[11.0, 0.0, 0.0], [-5.5, 9.526, 0.0], [0.0, 0.0, 25.69]], "sites_fractional": [["Mo", 0.1647, 0.6934, 0.0588], ["S", 0.8309, 0.3591, 0.9989], ["S", 0.8321, 0.3608, 0.1202], ["Mo", 0.3272, 0.0246, 0.0591], ["S", 0.9971, 0.6931, 0.9983], ["S", 0.9981, 0.6925, 0.1194], ["Mo", 0.1627, 0.1922, 0.0596], ["S", 0.8294, 0.8606, 0.9988], ["S", 0.8289, 0.859, 0.12], ["Mo", 0.3291, 0.525, 0.0591], ["S", 0.9965, 0.192, 0.9991], ["S", 0.9973, 0.1938, 0.1203], ["Mo", 0.4958, 0.8607, 0.0599], ["S", 0.1635, 0.5253, 0.9982], ["S", 0.1634, 0.5263, 0.1195], ["Mo", 0.4954, 0.3587, 0.0592], ["S", 0.162, 0.0262, 0.9987], ["S", 0.1623, 0.0259, 0.1202], ["Mo", 0.6636, 0.6935, 0.0588], ["S", 0.3292, 0.3583, 0.9986], ["S", 0.3297, 0.3596, 0.12], ["Mo", 0.8308, 0.0267, 0.06], ["S", 0.4961, 0.6939, 0.9989], ["S", 0.4956, 0.6927, 0.1195], ["Mo", 0.6648, 0.1939, 0.0602], ["S", 0.3308, 0.8607, 0.9985], ["S", 0.3289, 0.8612, 0.1194], ["Mo", 0.8315, 0.5254, 0.0589], ["S", 0.4954, 0.1912, 0.0004], ["S", 0.4947, 0.1911, 0.1193], ["Mo", 0.9962, 0.8598, 0.0592], ["S", 0.6634, 0.5255, 0.9986], ["S", 0.6652, 0.5269, 0.1184], ["Mo", 0.9968, 0.3588, 0.0593], ["S", 0.6641, 0.0277, 0.0005], ["S", 0.6636, 0.0267, 0.1207], ["O", 0.2057, 0.1377, 0.3527], ["O", 0.5309, 0.8, 0.6052], ["O", 0.3041, 0.2617, 0.4847], ["O", 0.7724, 0.0839, 0.6782], ["Y", 0.9819, 0.7095, 0.3948], ["Al", 0.8814, 0.3883, 0.3], ["O", 0.8669, 0.9233, 0.7898], ["O", 0.9072, 0.3767, 0.6147], ["Al", 0.4621, 0.1908, 0.6385], ["O", 0.2997, 0.419, 0.2673], ["Al", 0.6109, 0.0683, 0.4038], ["Y", 0.771, 0.5098, 0.4982], ["Al", 0.8318, 0.0197, 0.7378], ["Y", 0.3196, 0.9591, 0.7348], ["Y", 0.1524, 0.3034, 0.3319], ["O", 0.4431, 0.0996, 0.2788], ["Y", 0.6168, 0.462, 0.8475], ["O", 0.6348, 0.2492, 0.6559], ["Y", 0.332, 0.7885, 0.6194], ["O", 0.145, 0.0125, 0.5272], ["O", 0.1398, 0.84, 0.3287], ["O", 0.7199, 0.6171, 0.7832], ["Y", 0.4444, 0.1245, 0.4965], ["O", 0.1952, 0.4402, 0.7995], ["Y", 0.3394, 0.0361, 0.3515], ["Y", 0.4299, 0.6629, 0.2531], ["O", 0.5821, 0.3388, 0.4568], ["O", 0.4165, 0.8268, 0.7048], ["O", 0.5941, 0.5863, 0.6618], ["O", 0.5719, 0.1882, 0.3756], ["Al", 0.5559, 0.8425, 0.742], ["O", 0.6755, 0.3146, 0.7872], ["O", 0.4496, 0.3711, 0.7892], ["Y", 0.3098, 0.6654, 0.3803], ["O", 0.4702, 0.7136, 0.7902], ["O", 0.1438, 0.5953, 0.5549], ["Y", 0.0089, 0.4005, 0.4285], ["Y", 0.2252, 0.2491, 0.5659], ["O", 0.966, 0.9167, 0.3956], ["O", 0.7858, 0.8404, 0.6127], ["O", 0.8205, 0.6996, 0.8725], ["Y", 0.8242, 0.1308, 0.5138], ["O", 0.2508, 0.6396, 0.3047], ["O", 0.5065, 0.6746, 0.338], ["Y", 0.929, 0.8472, 0.5509], ["O", 0.8248, 0.5999, 0.6919], ["O", 0.9643, 0.1118, 0.2953], ["O", 0.4237, 0.3015, 0.6765], ["O", 0.7652, 0.2137, 0.2742], ["O", 0.6581, 0.909, 0.285], ["O", 0.5301, 0.59, 0.8798], ["O", 0.0937, 0.8071, 0.5899], ["O", 0.8397, 0.4821, 0.4104], ["O", 0.7221, 0.081, 0.5866], ["Al", 0.7683, 0.7336, 0.6782], ["Al", 0.6952, 0.9345, 0.6326], ["Y", 0.6838, 0.7932, 0.8389], ["O", 0.6924, 0.8414, 0.7033], ["O", 0.6294, 0.0894, 0.4699], ["O", 0.1564, 0.6424, 0.6681], ["Y", 0.6188, 0.124, 0.8296], ["Y", 0.1649, 0.7675, 0.5054], ["Al", 0.6561, 0.6612, 0.3591], ["Y", 0.0057, 0.9401, 0.311], ["Al", 0.661, 0.3759, 0.3881], ["O", 0.3994, 0.1849, 0.5747], ["O", 0.6051, 0.5872, 0.4968], ["O", 0.5847, 0.4874, 0.3778], ["Al", 0.7926, 0.0805, 0.2988], ["Al", 0.847, 0.9701, 0.4215], ["O", 0.2009, 0.062, 0.7365], ["O", 0.0125, 0.1382, 0.7194], ["O", 0.2462, 0.4484, 0.4048], ["O", 0.381, 0.4573, 0.5927], ["O", 0.9466, 0.8574, 0.6967], ["O", 0.6948, 0.8126, 0.3979], ["O", 0.9538, 0.7256, 0.479], ["O", 0.4763, 0.8989, 0.3794], ["O", 0.1377, 0.0716, 0.6241], ["O", 0.3456, 0.003, 0.6469], ["O", 0.0476, 0.2769, 0.5464], ["Y", 0.1364, 0.081, 0.4467], ["Y", 0.4475, 0.4458, 0.4467], ["Al", 0.7669, 0.2115, 0.6375], ["O", 0.7221, 0.3954, 0.3162], ["O", 0.3193, 0.7322, 0.2081], ["O", 0.6271, 0.281, 0.8901], ["O", 0.634, 0.3539, 0.2241], ["Al", 0.2331, 0.9918, 0.5892], ["Y", 0.1597, 0.7271, 0.2535], ["O", 0.9819, 0.8063, 0.2362], ["Y", 0.945, 0.7782, 0.7805], ["Al", 0.6108, 0.2354, 0.2761], ["O", 0.6051, 0.6168, 0.2294], ["O", 0.8501, 0.9495, 0.4912], ["Y", 0.9608, 0.603, 0.6332], ["Al", 0.2437, 0.831, 0.8376], ["O", 0.9711, 0.1654, 0.4304], ["Y", 0.2418, 0.2901, 0.7581], ["O", 0.3431, 0.9268, 0.5472], ["Y", 0.5901, 0.6433, 0.5769], ["O", 0.9558, 0.5335, 0.259], ["O", 0.2823, 0.9913, 0.4382], ["Al", 0.0171, 0.4161, 0.5591], ["Y", 0.7799, 0.5798, 0.2535], ["Al", 0.6064, 0.8646, 0.3501], ["O", 0.8961, 0.3782, 0.5044], ["O", 0.801, 0.613, 0.5727], ["O", 0.2701, 0.7203, 0.8762], ["Y", 0.3378, 0.5783, 0.8573], ["O", 0.6771, 0.0009, 0.774], ["O", 0.3976, 0.9861, 0.8148], ["O", 0.9884, 0.3689, 0.3442], ["O", 0.6628, 0.9652, 0.8795], ["O", 0.8143, 0.7043, 0.3264], ["O", 0.1358, 0.6452, 0.428], ["O", 0.7449, 0.0518, 0.37], ["O", 0.2943, 0.4578, 0.6995], ["Al", 0.073, 0.0339, 0.6892], ["Y", 0.2424, 0.6061, 0.7383], ["Al", 0.417, 0.4546, 0.6593], ["Y", 0.632, 0.4213, 0.728], ["O", 0.1681, 0.7606, 0.7733], ["O", 0.1094, 0.8727, 0.8516], ["H", 0.3453, 0.3749, 0.2511], ["H", 0.5829, 0.3145, 0.1923], ["H", 0.5868, 0.5846, 0.1937], ["H", 0.9813, 0.8439, 0.2023], ["H", 0.8434, 0.7161, 0.9089], ["H", 0.0498, 0.8359, 0.8816], ["H", 0.6074, 0.2575, 0.9262], ["H", 0.6416, 0.9566, 0.9161]]}, "structure_after_r2scan": {"lattice_angstrom": [[11.0, 0.0, 0.0], [-5.5, 9.526, 0.0], [0.0, 0.0, 25.69]], "sites_fractional": [["Mo", 0.1481, 0.6993, 0.0562], ["S", 0.8133, 0.3638, 0.9957], ["S", 0.815, 0.3667, 0.1178], ["Mo", 0.3109, 0.0299, 0.0566], ["S", 0.9805, 0.6989, 0.9953], ["S", 0.9798, 0.6976, 0.1165], ["Mo", 0.146, 0.1989, 0.0567], ["S", 0.8128, 0.8665, 0.9953], ["S", 0.8122, 0.8641, 0.1173], ["Mo", 0.3133, 0.5328, 0.0566], ["S", 0.9792, 0.1983, 0.9959], ["S", 0.9801, 0.1991, 0.1179], ["Mo", 0.4781, 0.8652, 0.0575], ["S", 0.1468, 0.532, 0.9955], ["S", 0.1472, 0.5329, 0.1175], ["Mo", 0.4791, 0.3658, 0.056], ["S", 0.1456, 0.0321, 0.9956], ["S", 0.1446, 0.031, 0.1175], ["Mo", 0.6463, 0.6989, 0.0556], ["S", 0.3122, 0.3657, 0.9954], ["S", 0.3134, 0.366, 0.1173], ["Mo", 0.8131, 0.0321, 0.0572], ["S", 0.4791, 0.7002, 0.9955], ["S", 0.4804, 0.6987, 0.1176], ["Mo", 0.6472, 0.1999, 0.0576], ["S", 0.3137, 0.8657, 0.9953], ["S", 0.3118, 0.8653, 0.1178], ["Mo", 0.8135, 0.5308, 0.0558], ["S", 0.4783, 0.1969, 0.9971], ["S", 0.4776, 0.1983, 0.117], ["Mo", 0.9789, 0.8653, 0.0562], ["S", 0.6467, 0.5316, 0.9948], ["S", 0.6472, 0.5321, 0.1157], ["Mo", 0.9803, 0.3656, 0.0567], ["S", 0.6454, 0.0329, 0.9978], ["S", 0.6463, 0.0323, 0.1184], ["O", 0.2027, 0.1323, 0.352], ["O", 0.5327, 0.7899, 0.61], ["O", 0.3042, 0.2623, 0.4871], ["O", 0.7766, 0.082, 0.6788], ["Y", 0.984, 0.7054, 0.3962], ["Al", 0.8801, 0.3879, 0.3002], ["O", 0.8903, 0.945, 0.7924], ["O", 0.9054, 0.3726, 0.6155], ["Al", 0.4576, 0.1769, 0.6385], ["O", 0.3011, 0.4258, 0.27], ["Al", 0.6106, 0.0707, 0.4033], ["Y", 0.7743, 0.5061, 0.5005], ["Al", 0.8408, 0.0217, 0.7365], ["Y", 0.3274, 0.95, 0.7355], ["Y", 0.1503, 0.2986, 0.333], ["O", 0.4452, 0.0986, 0.2782], ["Y", 0.6375, 0.4731, 0.8391], ["O", 0.6293, 0.2358, 0.6591], ["Y", 0.3339, 0.7791, 0.6195], ["O", 0.1534, 0.01, 0.5275], ["O", 0.1374, 0.8374, 0.3283], ["O", 0.735, 0.6505, 0.7732], ["Y", 0.4467, 0.1187, 0.4963], ["O", 0.2088, 0.4343, 0.8013], ["Y", 0.3383, 0.0323, 0.351], ["Y", 0.4339, 0.6723, 0.254], ["O", 0.5837, 0.3404, 0.4594], ["O", 0.4209, 0.82, 0.7058], ["O", 0.5966, 0.5728, 0.6697], ["O", 0.5646, 0.1892, 0.3785], ["Al", 0.5637, 0.8414, 0.7415], ["O", 0.6984, 0.3231, 0.7884], ["O", 0.4633, 0.3708, 0.7848], ["Y", 0.3121, 0.6632, 0.3815], ["O", 0.4803, 0.7147, 0.7907], ["O", 0.1495, 0.5864, 0.5563], ["Y", 0.008, 0.3944, 0.4284], ["Y", 0.2275, 0.2424, 0.5686], ["O", 0.9704, 0.9105, 0.3974], ["O", 0.7961, 0.8581, 0.6055], ["O", 0.8444, 0.706, 0.8622], ["Y", 0.8236, 0.1227, 0.5161], ["O", 0.2583, 0.6527, 0.3054], ["O", 0.5091, 0.6784, 0.3393], ["Y", 0.9353, 0.8453, 0.5514], ["O", 0.8189, 0.5653, 0.6944], ["O", 0.9608, 0.1079, 0.2946], ["O", 0.4142, 0.2832, 0.6774], ["O", 0.7666, 0.2171, 0.271], ["O", 0.6524, 0.9071, 0.2827], ["O", 0.5559, 0.5992, 0.8772], ["O", 0.0986, 0.799, 0.5889], ["O", 0.8393, 0.4772, 0.411], ["O", 0.714, 0.0773, 0.5875], ["Al", 0.7587, 0.6994, 0.7044], ["Al", 0.7004, 0.9311, 0.6327], ["Y", 0.6996, 0.8066, 0.8358], ["O", 0.7026, 0.8391, 0.7052], ["O", 0.6347, 0.0886, 0.4695], ["O", 0.1603, 0.6432, 0.6714], ["Y", 0.6371, 0.1322, 0.8304], ["Y", 0.1663, 0.7559, 0.5067], ["Al", 0.6567, 0.6649, 0.3614], ["Y", 0.0047, 0.9386, 0.3124], ["Al", 0.6594, 0.376, 0.3901], ["O", 0.4023, 0.1758, 0.5749], ["O", 0.613, 0.59, 0.5012], ["O", 0.5879, 0.4925, 0.3814], ["Al", 0.7898, 0.0806, 0.296], ["Al", 0.8557, 0.9678, 0.4232], ["O", 0.1859, 0.0293, 0.7424], ["O", 0.0207, 0.1291, 0.7154], ["O", 0.2444, 0.4446, 0.4048], ["O", 0.3913, 0.4498, 0.595], ["O", 0.9451, 0.8329, 0.6992], ["O", 0.7008, 0.823, 0.3968], ["O", 0.9574, 0.7187, 0.4803], ["O", 0.4748, 0.899, 0.3802], ["O", 0.141, 0.0563, 0.6254], ["O", 0.346, 0.9914, 0.6475], ["O", 0.0465, 0.2676, 0.5492], ["Y", 0.1422, 0.0807, 0.4479], ["Y", 0.4529, 0.4487, 0.452], ["Al", 0.7671, 0.2065, 0.6381], ["O", 0.719, 0.3928, 0.3166], ["O", 0.3149, 0.7295, 0.2061], ["O", 0.6202, 0.2872, 0.8876], ["O", 0.6302, 0.3578, 0.2235], ["Al", 0.2366, 0.9822, 0.5881], ["Y", 0.1575, 0.7266, 0.2541], ["O", 0.979, 0.8045, 0.2364], ["Y", 0.985, 0.8138, 0.788], ["Al", 0.6109, 0.2367, 0.2744], ["O", 0.6028, 0.6168, 0.2288], ["O", 0.8617, 0.9515, 0.4915], ["Y", 0.9627, 0.6024, 0.636], ["Al", 0.2709, 0.8344, 0.8413], ["O", 0.971, 0.1609, 0.4271], ["Y", 0.2461, 0.2826, 0.7578], ["O", 0.3464, 0.9191, 0.5466], ["Y", 0.6078, 0.6424, 0.5837], ["O", 0.9528, 0.5346, 0.2597], ["O", 0.2863, 0.993, 0.4372], ["Al", 0.0176, 0.4089, 0.5604], ["Y", 0.7777, 0.5814, 0.2563], ["Al", 0.6071, 0.8705, 0.3494], ["O", 0.8996, 0.3732, 0.5052], ["O", 0.8059, 0.6095, 0.5752], ["O", 0.2985, 0.7247, 0.8804], ["Y", 0.3573, 0.5777, 0.8567], ["O", 0.6849, 0.9985, 0.7746], ["O", 0.4187, 0.9885, 0.8145], ["O", 0.9905, 0.3712, 0.3433], ["O", 0.689, 0.9822, 0.88], ["O", 0.8122, 0.7047, 0.3275], ["O", 0.1358, 0.6397, 0.4283], ["O", 0.7387, 0.0597, 0.3647], ["O", 0.2951, 0.4498, 0.7007], ["Al", 0.0707, 0.0117, 0.6892], ["Y", 0.2471, 0.6007, 0.7395], ["Al", 0.4195, 0.4455, 0.6618], ["Y", 0.6312, 0.3913, 0.7227], ["O", 0.1845, 0.7605, 0.7795], ["O", 0.1447, 0.8842, 0.8599], ["H", 0.3528, 0.3845, 0.2553], ["H", 0.5732, 0.319, 0.1928], ["H", 0.5721, 0.5639, 0.1968], ["H", 0.9764, 0.8442, 0.2031], ["H", 0.8774, 0.7165, 0.8975], ["H", 0.1125, 0.8756, 0.8951], ["H", 0.5674, 0.2566, 0.9194], ["H", 0.6656, 0.9718, 0.9164]]}, "definitions": "The barrier for holes is the channel's valence edge less the insulator's, and that for electrons is the insulator's conduction edge less the channel's. By our own rule, the glass's valence edge passes over one filled level for every 20 anions, which in oxides usually puts it 0.2 to 0.7 eV under the highest, and with nitrogen can put it further. Its conduction edge passes over up to as many empty levels that are spread over fewer than ten atoms.", "run_times": ["r²SCAN and HSE06 on the channel in our DFT code, 2 runs (3 to 12 atoms): 8 to 30 s each on 16 vCPUs (AMD EPYC, Intel Xeon).", "melt, quench and vibrations of the glass with PET-MAD, 6 runs (105 atoms): 1,989 to 2,184 s each on 4 vCPUs (AMD EPYC).", "r²SCAN relaxation of the glass in our DFT code, 6 runs (105 atoms): 94 to 702 s each on 16 vCPUs (AMD EPYC, Intel Xeon).", "levels of the glass in our DFT code, once with HSE06 and twice with dielectric-dependent PBE0, 6 runs (105 atoms): 182 to 399 s each on 16 vCPUs (AMD EPYC, Intel Xeon).", "melt and quench of the film with PET-MAD, 16 runs (132 atoms): 897 to 2,936 s each on 4 vCPUs (AMD EPYC, Intel Xeon).", "relaxation of the sheet on the film with PET-MAD and D3, 16 runs (168 atoms): 402 to 1,343 s each on 4 vCPUs (AMD EPYC).", "r²SCAN+rVV10 relaxation of the stack in our DFT code, 16 runs (168 atoms): 68 to 180 s each on 16 vCPUs (AMD EPYC, Intel Xeon)."]}